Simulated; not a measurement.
{"formula": "Cs3CdGe2Br9", "space_group": "P-3m1", "property": "relaxed structure and formation energy", "method": {"name": "r²SCAN+rVV10", "program": "dft"}, "notes": ["A learned potential took the relaxation's first steps, and DFT finished it. No distortion of lower symmetry was looked for, except any that an order of spins or orbitals brings, so the crystal may be unstable against one.", "The hull is built from a list of measured and predicted phases of these elements, in the same method. Most of those were relaxed by a learned potential and then loosely by DFT, which in a few left the potential's cell as it was.", "A label such as Cs1 counts that element's sites, in the structure's order.", "The formation energy is relative to bcc Cs, hcp Cd, diamond Ge and solid Br₂.", "Our list of phases has no other structure of this formula, so none was compared.", "The gap of a halide in r²SCAN+rVV10 is typically 25 to 35% too narrow, by our tests."], "values": {"formation_energy_eV_per_atom": -1.309, "energy_above_hull_meV_per_atom": 16, "cohesive_energy_eV_per_atom": 2.98, "band_gap_eV": 1.49, "gap_is_direct": false, "least_direct_gap_eV": 1.71, "density_g_per_cm3": 4.57, "volume_Å3_per_atom": 33.3, "magnetic_order": "none", "dimensions_of_bonding": 3, "is_polar": false, "nearest_neighbours_Å": {"Ge–Br": 2.74, "Cd–Br": 2.75, "Cs–Br": 3.87}, "neighbours": {"Cs1": "12 Br at 3.89 Å [CsBr₁₂ cuboctahedron]", "Cs2": "12 Br (3 at 3.87, 6 at 3.89 and 3 at 3.91 Å) [CsBr₁₂ cuboctahedron]", "Cd": "6 Br at 2.75 Å [CdBr₆ octahedron]", "Ge": "6 Br (3 at 2.74 and 3 at 2.76 Å) [GeBr₆ octahedron]", "Br1": "2 Ge at 2.74 Å (180° apart) and 4 Cs (2 at 3.89 and 2 at 3.91 Å)", "Br2": "1 Cd at 2.75 Å, 1 Ge at 2.76 Å (Cd–Br–Ge 180°) and 4 Cs (1 at 3.87 and 3 at 3.89 Å)"}, "lowest_mixture_of_other_formulas": [{"formula": "CsGeBr3", "space_group": "R3m", "share_of_atoms": 0.667, "formation_energy_eV_per_atom": -1.239, "structure_is_from": "the Materials Project"}, {"formula": "CsCdBr3", "space_group": "P6_3/mmc", "share_of_atoms": 0.333, "formation_energy_eV_per_atom": -1.498, "structure_is_from": "the Materials Project"}], "energy_above_that_mixture_meV_per_atom": 16}, "structure": {"cell": {"a": 7.78, "c": 9.528}, "sites": [["Cs", "1a", 0, 0, 0], ["Cs", "2d", "1/3", "2/3", 0.3359], ["Cd", "1b", 0, 0, 0.5], ["Ge", "2d", "1/3", "2/3", 0.8352], ["Br", "3e", 0.5, 0, 0], ["Br", "6i", 0.1665, 0.8335, 0.6669]], "relaxed_in": "r²SCAN+rVV10", "before_relaxation": {"source": "a calculated one from the Alexandria database", "space_group": "P-3m1", "cell": {"a": 7.936, "c": 9.719}, "sites": [["Cs", "1a", 0, 0, 0], ["Cs", "2d", "1/3", "2/3", 0.3364], ["Cd", "1b", 0, 0, 0.5], ["Ge", "2d", "1/3", "2/3", 0.8353], ["Br", "3e", 0.5, 0, 0], ["Br", "6i", 0.1669, 0.8331, 0.6675]]}}, "notes_on_the_results": {"notes": ["Through its 6 Br, Cd shares corners with 6 Ge. Through its 6 Br, Ge shares corners with 3 Cd and 3 Ge (Ge–Br–Ge 180°). That count leaves out Cs.", "No moments survive from a start with parallel spins.", "The band gap is indirect, from a point near k = (0.2, 0.08, 0.02) to Γ. At their nearest, the two edges' k-points lie 0.23 Å⁻¹ apart. The least direct gap lies at Γ. Here k is in the reciprocal axes of the conventional cell."], "on_the_method": {"known_error": "On compounds with a large volume per atom in our tests, it missed measured formation enthalpies by 0.06 eV per atom and volumes by 1.7% on average. Its competing phases and elements may have used any of our builds. Put on one zero, their energies agreed within 0.13 meV per atom in nine of ten, but about one magnetic run in fifty ended in another state."}}, "run_times": {"relaxation_and_ground_state": ["The learned potential PET-MAD, first guess at the structure, which DFT may not use (15 atoms): 13 s on 4 vCPUs (Intel Xeon).", "r²SCAN+rVV10 single point, 2 runs (15 atoms): 21 s (18 k-points, spin-polarised) and 31 s (100 k-points) on 4 vCPUs (Intel Xeon).", "r²SCAN+rVV10 relaxation (15 atoms, 18 k-points, 5 steps): 24 s on 4 vCPUs (Intel Xeon).", "r²SCAN+rVV10 single point with band energies, 2 runs (15 atoms, 18 k-points): 11 s (bands at 21 k-points) and 15 s (bands at 45 k-points) on 16 vCPUs (Intel Xeon).", "r²SCAN+rVV10 single point with band energies (15 atoms, 18 k-points, bands at 15 k-points): 23 s on 4 vCPUs (Intel Xeon).", "Together these used 14 vCPU-minutes."]}}